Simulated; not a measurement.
{"molecule": "Co(CO)2(NO)(OH2)", "what": "The cross section and rate for the ionisation of aquadicarbonyl(nitrosyl)cobalt by electrons, with its polarisability, in the gas", "formula": "C2H2CoNO4", "ligands": {"CO": "carbonyl", "NO": "nitrosyl", "OH2": "aqua"}, "about": "Each species is calculated as one molecule in vacuum, in its lowest form found. Molecules are chosen to fill series, and some have never been made.", "series": ["The ions of Co(CO)2(NO)L (L neutral), in the gas"], "method": {"structure": "The lowest form found of the neutral, a singlet, from starts that the learned potential OrbMol-v2 proposed. It was relaxed in ωB97X-D3(BJ), in PySCF.", "cross_section": "The binary-encounter-Bethe (BEB) model of Kim and Rudd (Phys. Rev. A 50, 3954), a formula with no fitted constant, on the binding and kinetic energies of Hartree–Fock orbitals from PySCF 2.15.1. Those are in def2-TZVP. The level with the largest share (34%) of the orbital that ωB97X-D3(BJ)'s ion lacks is moved to ωB97M-V's vertical ionisation energy, as is any that lies above that, and the others keep Hartree–Fock's energies, which are often too deep. The rates depend strongly on those levels, so they're rougher than the peak. It's the total over all the ions that a collision gives, but leaves out excitation followed by autoionisation. Orbitals of like energies are listed together. Atoms beyond Ne have that basis uncontracted, and SBKJC core potentials, after Huo and Kim (Chem. Phys. Lett. 319, 576). Ionisation from those cores is left out.", "on_G₀W₀'s_levels": "The same sum, on ωB97X-D3(BJ)'s orbitals in that basis, with their binding energies from PySCF's G₀W₀ (density-fitted, by analytic continuation), and with no level moved. Each estimates a band of the photoelectron spectrum, without spin–orbit coupling, though beyond about 20 eV a real band often breaks up into satellites. Levels that DFT puts deeper than 40 eV only keep DFT's energies, and are marked so. A level's make-up is Löwdin's, in the free atoms' orbitals. Each spin has levels of its own, which only roughly stand for the ion's multiplets.", "dipole_and_polarisability": "ωB97M-V without its VV10 term, in PySCF, with all electrons in x2c-TZVPPall and diffuse functions. The polarisability is the electronic part alone, from the dipole in small static fields."}, "checks_against_measurements": ["On 1 measured peak cross section of a transition metal's compound, BEB on Hartree–Fock's levels is off by 0.30 Å² (2.0%), but that is too few to judge. BEB on G₀W₀'s levels is off by 9.7%.", "The rates, and the cross sections away from the peak, aren't checked.", "On 23 measured first photoelectron bands of transition metals' compounds (mostly closed shells), G₀W₀ is off by a mean of 0.25 eV (2.6%) and at most 0.7 eV, which passes the limit of 5% that was set beforehand. Their deeper levels aren't checked.", "On 16 measured polarisabilities (of hydrides, halides, three metallocenes and OsO4), ωB97M-V is off by a mean of 0.31 Å³ (3.6%), which passes the limit of 6% that was set beforehand, as do its trends. It had no case like this one, so this counts as unchecked."], "doubts": ["Some of these results are doubtful; see the notes after them."], "vertical_ionisation_energy_eV": {"ωB97M-V": 7.42, "PBE0-D3(BJ)": 7.54, "r²SCAN-D4": 7.74, "B2GP-PLYP-D3(BJ)": 8.2, "CCSD(T)": 7.58}, "Hartree–Fock_orbitals_[binding_eV,kinetic_eV,electrons]": [[7.5, 66.1, 1], [9.1, 65.7, 2], [12.8, 120.6, 1], [13.4, 86.6, 1], [13.6, 171.6, 1], [13.8, 156.1, 1, "moved to the ionisation energy"], [14.0, 129.9, 1], [14.8, 123.7, 1], [15.2, 133.4, 1], [15.2, 183.7, 1], [16.4, 66.0, 1], [16.4, 136.5, 1], [16.7, 75.7, 1], [16.9, 54.6, 2], [17.4, 57.9, 3], [17.4, 70.5, 1], [17.5, 91.3, 1], [18.0, 67.5, 2], [18.3, 57.7, 4], [18.8, 70.8, 1], [19.1, 52.1, 1], [19.1, 111.5, 3], [21.6, 51.2, 2], [21.9, 68.5, 2], [22.3, 73.3, 1], [22.5, 65.8, 1], [24.5, 73.9, 2], [38.9, 71.5, 2], [40.1, 74.6, 2], [41.2, 77.9, 4], [78.4, 114.4, 1], [81.5, 114.9, 4], [84.1, 115.4, 1], [124.6, 60.5, 2], [309.5, 436.1, 4], [424.8, 602.0, 2], [561.5, 794.4, 8]], "BEB_cross_section_Å²": {"8 eV": 0.0561, "10 eV": 0.38, "12 eV": 0.806, "15 eV": 1.44, "20 eV": 3.0, "30 eV": 6.74, "50 eV": 10.7, "70 eV": 12.3, "100 eV": 13.0, "200 eV": 11.7, "500 eV": 7.65, "1000 eV": 4.87}, "its_peak": {"eV": 104, "Å²": 13.0}, "BEB_rate_coefficient_for_Maxwellian_electrons_m³_per_s": {"kT = 2 eV": {"value": 4.3e-16, "with_the_methods'_highest_and_lowest_ionisation_energies": [3.2e-16, 4.3e-16]}, "kT = 3 eV": {"value": 2.5e-15, "with_the_methods'_highest_and_lowest_ionisation_energies": [2.1e-15, 2.5e-15]}, "kT = 5 eV": {"value": 1.3e-14, "with_the_methods'_highest_and_lowest_ionisation_energies": [1.2e-14, 1.3e-14]}, "kT = 10 eV": {"value": 7e-14, "with_the_methods'_highest_and_lowest_ionisation_energies": [6.7e-14, 7e-14]}}, "on_G₀W₀'s_levels": {"G₀W₀_levels_[binding_eV,kinetic_eV,electrons,make-up]": [[7.7, 88.8, 2, "35% N 2p, 33% O 2p"], [7.8, 155.2, 1, "67% Co 3d"], [8.3, 173.4, 1, "82% Co 3d"], [8.5, 155.3, 2, "64% Co 3d"], [8.7, 167.7, 1, "68% Co 3d"], [9.1, 183.5, 1, "76% Co 3d"], [9.4, 193.6, 1, "89% Co 3d"], [9.6, 188.3, 1, "82% Co 3d"], [14.2, 58.5, 3, "66% O 2p, 27% N 2p"], [14.2, 70.0, 1, "89% O 2p"], [14.7, 61.4, 1, "37% C 2s, 27% C 2p"], [14.9, 89.9, 1, "32% Co 3d, 23% C 2s"], [15.4, 73.4, 1, "48% O 2p"], [15.7, 57.7, 3, "55% O 2p, 26% N 2p"], [15.8, 69.1, 1, "55% O 2p"], [16.0, 56.4, 8, "65% O 2p, 26% C 2p"], [16.4, 58.0, 2, "54% O 2p"], [16.7, 64.6, 1, "47% O 2p"], [19.1, 69.6, 4, "50% O 2p, 21% C 2s"], [20.1, 73.0, 1, "36% N 2s, 20% O 2s"], [20.3, 50.4, 2, "69% O 2p, 27% H 1s"], [21.8, 74.6, 1, "40% N 2s, 22% O 2s"], [33.9, 73.0, 3, "63% O 2s"], [35.0, 78.6, 5, "56% O 2s"], [67.3, 113.7, 3, "99% Co 3p", "DFT's"], [69.8, 114.9, 3, "99% Co 3p", "DFT's"], [105.4, 59.9, 1, "97% Co 3s", "DFT's"], [107.7, 60.3, 1, "97% Co 3s", "DFT's"], [282.9, 435.4, 4, "99% C 1s", "DFT's"], [394.5, 601.5, 2, "100% N 1s", "DFT's"], [524.9, 793.8, 8, "100% O 1s", "DFT's"]], "BEB_cross_section_Å²": {"8 eV": 0.043, "10 eV": 0.552, "12 eV": 1.19, "15 eV": 2.1, "20 eV": 4.7, "30 eV": 9.39, "50 eV": 14.0, "70 eV": 15.7, "100 eV": 16.3, "200 eV": 14.4, "500 eV": 9.39, "1000 eV": 5.96}, "its_peak": {"eV": 98, "Å²": 16.3}, "BEB_rate_coefficient_for_Maxwellian_electrons_m³_per_s": {"kT = 2 eV": 6.2e-16, "kT = 3 eV": 3.6e-15, "kT = 5 eV": 2e-14, "kT = 10 eV": 9.8e-14}, "agreement": "Its first level, at 7.62 eV, is 3% above ωB97M-V's vertical ionisation energy. Its peak is 26% above that on Hartree–Fock's levels, and its rate at kT = 3 eV is 48% above theirs."}, "in_ωB97M-V": {"dipole_moment_D": 4.07, "mean_polarisability_Å³": 12.7}, "atoms_in_ωB97X-D3(BJ)_Å": "Co 0.000 0.000 0.000; C 0.483 -0.671 -1.644; O 0.853 -1.120 -2.620; C -0.926 -1.398 0.760; O -1.422 -2.292 1.255; N 1.125 0.911 0.929; O 1.928 1.488 1.566; O -1.703 1.265 -0.613; H -2.107 1.629 0.181; H -1.357 2.019 -1.101", "notes_on_the_results": {"doubts": ["Hartree–Fock settled in another electronic state than DFT's, so the sum on its levels is rougher than usual.", "In ωB97M-V, Co(CO)2(NO)(OH2) is a mixture of spins (⟨S²⟩ is 1.20, against 0.00 for a pure singlet), and no energy is corrected for that.", "In ωB97M-V, Co(CO)2(NO)(OH2)⁺ at the neutral's structure is a mixture of spins (⟨S²⟩ is 1.39, against 0.75 for a pure doublet), and no energy is corrected for that.", "In B2GP-PLYP-D3(BJ), Co(CO)2(NO)(OH2)⁺ at the neutral's structure slid away from the electronic state that it started in."]}, "run_times": ["ωB97X-D3(BJ) relaxations of a neutral species, with its vibrations, and its single points in four functionals and with spin–orbit coupling, and its ions at that structure, its Hartree–Fock orbitals and its dipole in small fields, in PySCF (10 atoms): 1,648 s on 8 vCPUs (AMD EPYC).", "ωB97X-D3(BJ) single points of a neutral and its cation, with the neutral's Hartree–Fock orbitals and G0W0 levels, in PySCF (10 atoms): 459 s on 8 vCPUs (AMD EPYC)."]}